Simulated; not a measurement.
{"formula": "Be2C", "space_group": "Fm-3m", "property": "the elastic constants, and the bulk, shear and Young's moduli", "method": {"name": "small strains, starting from the crystal as relaxed in rev-vdW-DF2", "program": "VASP 6.6.1", "run_in": "rev-vdW-DF2", "as_run": ["VASP strained the relaxed crystal, in rev-vdW-DF2."], "in_general": "The cell is strained slightly along each independent direction, its atoms are relaxed, and the elastic constants are read from the stresses, in the ground state's own method and magnetic order. The moduli are Hill's means for a dense polycrystal at 0 K. They say how a perfect crystal gives at first, and nothing of when it yields or breaks. Our DFT code, VASP or ABINIT gives the forces and stresses, and our own scripts fit the constants to them. Outside our DFT code they also relax the atoms, and they correct VASP's stress for its cutoff."}, "notes": ["VASP strained the relaxed crystal, in rev-vdW-DF2."], "values": {"bulk_modulus_in_GPa": 204, "shear_modulus_in_GPa": 234, "Young's_modulus_in_GPa": 508}, "structure": {"cell": {"a": 4.32}, "sites": [["Be", "8c", 0.25, 0.25, 0.25], ["C", "4a", 0, 0, 0]], "relaxed_in": "rev-vdW-DF2", "starting_structure": "a measured one from the Crystallography Open Database"}, "notes_on_the_results": {"notes": ["Elastic constants in GPa (atoms relaxed under strains of about 1%): C₁₁ = 577, C₁₂ = 17.8, C₄₄ = 208.", "A polycrystal, by Hill's mean: bulk modulus 204 GPa, shear modulus 234 GPa, Young's modulus 508 GPa, Poisson's ratio 0.09."]}, "run_times": {"this_calculation": ["The learned potential PET-OMat, finite-difference Hessian to precondition DFT's relaxation, 2 runs (3 atoms): 9 to 11 s each on 4 vCPUs (AMD EPYC).", "VASP, rev-vdW-DF2 relaxation in a fixed cell for the elastic constants, 2 runs (3 atoms, 10×10×10 k-mesh, 2 steps): 26 to 27 s each on 16 vCPUs (AMD EPYC).", "Together these used 15 vCPU-minutes."]}}